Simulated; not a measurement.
{"formula": "La3InS6", "space_group": "P2_12_12", "property": "phonon spectrum", "method": {"name": "harmonic phonons by finite displacements in r²SCAN", "program": "The DFT code for the forces and phonopy 4.13 for the dynamical matrices, with our own scripts for the force constants, their interpolation and the sums", "known_error": "In our tests of r²SCAN on insulators without moments, the highest optical frequency at Γ, without any longitudinal shift, was typically 1.3% from the measured one (91 crystals) and the entropy at 298 K 1.2% (62), with nine in ten within about 6 and 4%, but one soft polar mode was 30% too low. Those tests had phonopy's usual interpolation, and not this one, which hasn't been tested against measurement. It's least sure for the softest sound waves, which it can make too stiff or too soft, and so for the displacements, above all in layers, chains or molecules."}, "notes": ["The force constants are from frozen waves at 8 distinct wavevectors, on a superlattice that is at least 8 Å across.", "The LO–TO splitting is from Born charges and ε∞ found by perturbation theory with r²SCAN.", "The optical frequencies at Γ are without the shift of the longitudinal modes.", "On a superlattice under 10 Å across the displacements may be off by 5% or more, since it has few of the long waves on which they rest.", "The sums over the modes are given whether or not the crystal survives to each temperature, and leave out anharmonicity and thermal expansion.", "An instability between the calculated wavevectors could be missed, as could a weak one to a uniform strain.", "The Debye temperature is that of a Debye spectrum with the same mean frequency, and can lie far from the usual one, which rests on the sound waves.", "Wavevectors q are in the reciprocal axes of the conventional cell.", "The remaining notes are on the crystal's structure and ground state.", "The gap in r²SCAN is typically 20 to 30% too narrow, by our tests."], "values": {"has_imaginary_modes": false, "highest_frequency_cm-1": 370, "optical_frequencies_at_gamma_cm-1": [29, 42, 44, 49, 51, 52, 52, 57, 60, 65, 65, 65, 66, 68, 69, 71, 73, 74, 76, 78, 80, 80, 80, 81, 83, 88, 92, 93, 98, 102, 104, 107, 113, 119, 119, 122, 125, 126, 130, 137, 142, 142, 145, 149, 149, 150, 156, 157, 157, 159, 160, 167, 167, 169, 171, 172, 177, 179, 180, 181, 182, 183, 184, 186, 188, 190, 191, 191, 195, 195, 196, 197, 198, 200, 201, 202, 204, 205, 205, 211, 212, 214, 217, 218, 220, 221, 226, 228, 229, 230, 231, 231, 235, 236, 247, 249, 255, 259, 260, 263, 268, 269, 269, 274, 275, 283, 284, 291, 306, 313, 313, 321, 322, 349, 350, 363, 368], "highest_longitudinal_frequency_at_gamma_cm-1": 370, "frequencies_at_zone_boundary_cm-1": {"q = (0, 1/2, 0)": [21, 21, 25, 25, 42, 42, 47, 47, 57, 57, 60, 60, 61, 61, 64, 64, 68, 68, 70, 70, 73, 73, 77, 77, 79, 79, 83, 83, 89, 89, 97, 97, 104, 104, 111, 111, 117, 117, 126, 126, 129, 129, 140, 140, 144, 144, 150, 150, 152, 152, 156, 156, 164, 164, 168, 168, 172, 172, 175, 175, 177, 177, 182, 182, 184, 184, 188, 188, 191, 191, 194, 194, 196, 196, 198, 198, 201, 201, 202, 202, 206, 206, 216, 216, 218, 218, 219, 219, 225, 225, 230, 230, 231, 231, 238, 238, 246, 246, 254, 254, 260, 260, 262, 262, 274, 274, 275, 275, 288, 288, 306, 306, 313, 313, 322, 322, 349, 349, 368, 368], "q = (1/2, 0, 0)": [26, 26, 30, 30, 40, 40, 50, 50, 54, 54, 55, 55, 57, 57, 62, 62, 71, 71, 73, 73, 76, 76, 79, 79, 81, 81, 82, 82, 86, 86, 98, 98, 105, 105, 109, 109, 113, 113, 121, 121, 136, 136, 140, 140, 143, 143, 152, 152, 153, 153, 155, 155, 160, 160, 167, 167, 173, 173, 173, 173, 180, 180, 181, 181, 183, 183, 188, 188, 194, 194, 194, 194, 196, 196, 198, 198, 202, 202, 203, 203, 208, 208, 214, 214, 216, 216, 219, 219, 226, 226, 230, 230, 231, 231, 235, 235, 244, 244, 253, 253, 260, 260, 267, 267, 273, 273, 279, 279, 288, 288, 303, 303, 314, 314, 326, 326, 349, 349, 366, 366], "q = (1/2, 1/2, 0)": [34, 34, 36, 36, 37, 37, 39, 39, 48, 48, 64, 64, 68, 68, 68, 68, 70, 70, 71, 71, 74, 74, 77, 77, 79, 79, 82, 82, 84, 84, 90, 90, 100, 100, 109, 109, 120, 120, 128, 128, 136, 136, 140, 140, 141, 141, 151, 151, 154, 154, 154, 154, 164, 164, 164, 164, 171, 171, 176, 176, 176, 176, 181, 181, 183, 183, 188, 188, 193, 193, 196, 196, 196, 196, 198, 198, 202, 202, 203, 203, 205, 205, 215, 215, 217, 217, 218, 218, 227, 227, 230, 230, 231, 231, 235, 235, 247, 247, 252, 252, 260, 260, 265, 265, 274, 274, 275, 275, 292, 292, 302, 302, 314, 314, 325, 325, 349, 349, 366, 366], "q = (1/2, 1/2, 1/2)": [62, 62, 65, 65, 73, 73, 74, 74, 78, 78, 79, 79, 82, 82, 83, 83, 87, 87, 87, 87, 92, 92, 97, 97, 100, 100, 103, 103, 103, 103, 113, 113, 117, 117, 127, 127, 132, 132, 141, 141, 142, 142, 146, 146, 152, 152, 152, 152, 159, 159, 161, 161, 166, 166, 171, 171, 172, 172, 177, 177, 178, 178, 179, 179, 185, 185, 193, 193, 195, 195, 196, 196, 198, 198, 201, 201, 202, 202, 212, 212, 213, 213, 214, 214, 224, 224, 226, 226, 228, 228, 229, 229, 234, 234, 241, 241, 247, 247, 247, 247, 252, 252, 260, 260, 262, 262, 271, 271, 275, 275, 284, 284, 305, 305, 308, 308, 342, 342, 359, 359], "q = (1/2, 0, 1/2)": [62, 62, 65, 65, 73, 73, 74, 74, 78, 78, 79, 79, 80, 80, 82, 82, 85, 85, 90, 90, 92, 92, 96, 96, 99, 99, 102, 102, 106, 106, 112, 112, 116, 116, 130, 130, 133, 133, 139, 139, 141, 141, 145, 145, 152, 152, 153, 153, 158, 158, 162, 162, 165, 165, 170, 170, 173, 173, 176, 176, 179, 179, 180, 180, 184, 184, 192, 192, 195, 195, 196, 196, 197, 197, 201, 201, 202, 202, 210, 210, 213, 213, 220, 220, 223, 223, 225, 225, 227, 227, 230, 230, 234, 234, 239, 239, 245, 245, 249, 249, 252, 252, 259, 259, 262, 262, 272, 272, 275, 275, 284, 284, 305, 305, 308, 308, 342, 342, 359, 359], "q = (0, 1/2, 1/2)": [62, 62, 65, 65, 73, 73, 76, 76, 78, 78, 79, 79, 80, 80, 84, 84, 86, 86, 88, 88, 93, 93, 96, 96, 99, 99, 103, 103, 105, 105, 111, 111, 118, 118, 125, 125, 133, 133, 140, 140, 141, 141, 148, 148, 150, 150, 153, 153, 157, 157, 162, 162, 166, 166, 170, 170, 173, 173, 175, 175, 176, 176, 180, 180, 185, 185, 192, 192, 193, 193, 198, 198, 199, 199, 204, 204, 204, 204, 209, 209, 217, 217, 219, 219, 221, 221, 226, 226, 227, 227, 231, 231, 233, 233, 236, 236, 246, 246, 248, 248, 253, 253, 261, 261, 261, 261, 270, 270, 276, 276, 284, 284, 305, 305, 308, 308, 342, 342, 359, 359], "q = (0, 0, 1/2)": [62, 62, 64, 67, 71, 74, 77, 77, 77, 78, 78, 79, 79, 80, 81, 84, 85, 86, 87, 91, 91, 95, 95, 97, 101, 101, 103, 104, 105, 106, 107, 110, 117, 117, 128, 129, 131, 134, 137, 139, 140, 140, 142, 151, 152, 152, 153, 154, 157, 159, 159, 165, 165, 167, 167, 171, 172, 173, 173, 177, 177, 178, 182, 182, 184, 184, 190, 193, 194, 196, 196, 198, 198, 200, 203, 203, 204, 204, 206, 214, 216, 218, 219, 219, 220, 223, 226, 226, 227, 227, 229, 229, 234, 234, 235, 238, 246, 247, 248, 249, 251, 253, 258, 260, 262, 264, 268, 273, 274, 277, 283, 285, 304, 307, 308, 308, 342, 343, 359, 359]}, "dispersion_cm-1": {"(ζ, 0, 0)": {"ζ = 0": [0, 0, 0, 29, 42, 44, 49, 51, 52, 52, 57, 60, 65, 65, 66, 66, 68, "…", 330, 349, 350, 363, 370], "ζ = 1/4*": [14, 16, 28, 31, 41, 42, 44, 47, 51, 52, 58, 59, 60, 63, 64, "…", 329, 349, 350, 364, 369], "ζ = 1/2": [26, 26, 30, 30, 40, 40, 50, 50, 54, 54, 55, 55, 57, 57, 62, 62, 71, 71, 73, 73, 76, 76, 79, 79, 81, 81, 82, 82, 86, 86, "…", 303, 303, 314, 314, 326, 326, 349, 349, 366, 366]}, "(0, ζ, 0)": {"ζ = 0": [0, 0, 0, 29, 42, 44, 49, 51, 52, 52, 57, 60, 65, 65, 65, 66, 68, "…", 324, 349, 350, 368, 368], "ζ = 1/4*": [11, 13, 21, 30, 37, 42, 46, 52, 55, 56, 57, 62, 63, 64, 66, "…", 322, 323, 349, 350, 368, 368], "ζ = 1/2": [21, 21, 25, 25, 42, 42, 47, 47, 57, 57, 60, 60, 61, 61, 64, 64, 68, 68, 70, 70, 73, 73, 77, 77, 79, 79, 83, 83, 89, 89, "…", 306, 306, 313, 313, 323, 323, 349, 349, 368, 368]}, "(0, 0, ζ)": {"ζ = 0": [0, 0, 0, 29, 44, 44, 49, 51, 52, 52, 57, 60, 65, 65, 66, 66, 68, "…", 326, 349, 350, 363, 368], "ζ = 1/4*": [51, 52, 56, 60, 60, 65, 65, 67, 68, 70, 70, 75, 77, 78, 81, "…", 315, 345, 346, 360, 361], "ζ = 1/2": [62, 63, 64, 67, 71, 74, 77, 77, 77, 78, 78, 79, 79, 80, 81, "…", 308, 342, 343, 359, 359]}}, "density_of_states": {"bin_width_cm-1": 20, "percent_of_modes": [0, 1, 3, 10, 9, 7, 6, 7, 9, 10, 9, 8, 6, 6, 2, 3, 0, 2, 1]}, "mean_frequency_cm-1": 175, "mean_frequency_by_element_cm-1": {"La": 111, "In": 117, "S": 216}, "debye_temperature_of_the_mean_frequency_K": 335, "widest_gap_cm-1": 12, "branch_groups": [{"branches": 116, "range_cm-1": [0, 330], "kinetic_energy_percent": {"S": 59, "La": 31, "In": 10}}, {"branches": 2, "range_cm-1": [342, 350], "kinetic_energy_percent": {"S": 98}}, {"branches": 2, "range_cm-1": [359, 370], "kinetic_energy_percent": {"S": 84, "In": 15}}], "zero_point_energy_meV_per_atom": 32.5, "vibrational_free_energy_meV_per_atom": {"50 K": 32, "100 K": 28, "200 K": 10, "298 K": -20, "600 K": -152, "1000 K": -387}, "vibrational_entropy_J_per_K_mol_atoms": {"50 K": 3.4, "100 K": 11.0, "200 K": 24.0, "298 K": 33.0, "600 K": 49.8, "1000 K": 62.4}, "isochoric_heat_capacity_J_per_K_mol_atoms": {"50 K": 6.9, "100 K": 15.2, "200 K": 21.5, "298 K": 23.3, "600 K": 24.5, "1000 K": 24.8}, "isochoric_specific_heat_at_298_K_J_per_g_K": 0.322, "mean_on_site_force_constant_N_per_m": {"La": 118, "In": 127, "S": 96}, "rms_displacement_along_one_axis_at_298_K_Å": {"La": 0.085, "In": 0.102, "S": 0.093}, "rms_displacement_along_one_axis_at_0_K_Å": {"La": 0.036, "In": 0.041, "S": 0.053}, "rms_displacement_by_axis_at_298_K_Å": {"La": {"a": 0.088, "b": 0.088, "c": 0.078}, "In": {"a": 0.091, "b": 0.095, "c": 0.119}, "S": {"a": 0.093, "b": 0.092, "c": 0.093}}}, "structure": {"cell": {"a": 14.012, "b": 17.003, "c": 4.09}, "sites": [["La", "4c", 0.0355, 0.2203, 0.2474], ["La", "4c", 0.1914, 0.6421, 0.2463], ["La", "4c", 0.2486, 0.3899, 0.2427], ["In", "2a", 0, 0, 0.9244], ["In", "2b", 0, 0.5, 0.7462], ["S", "4c", 0.0193, 0.3984, 0.2461], ["S", "4c", 0.103, 0.912, 0.2628], ["S", "4c", 0.1058, 0.1068, 0.7489], ["S", "4c", 0.114, 0.7432, 0.7476], ["S", "4c", 0.1767, 0.2823, 0.7447], ["S", "4c", 0.1861, 0.5168, 0.7459]], "relaxed_in": "r²SCAN", "starting_structure": "a measured one from the Crystallography Open Database"}, "ground_state": {"method": "r²SCAN", "program": "dft", "energy_above_hull_meV_per_atom": 0, "magnetic_order": "none"}, "notes_on_the_results": {"notes": ["For the interpolation, each force constant, apart from the dipoles' part, which is summed by Ewald's method, is shared among its pair's periodic images, with weights that fall as the seventh power of their distance, and the shares are then adjusted to meet Born and Huang's conditions of rotational invariance and zero stress. That leaves the modes at the superlattice's own wavevectors as they were calculated.", "The zone's boundary is listed only where a wave doubles the cell. The softest mode there has 53% of its kinetic energy on La, 25% on In and 22% on S. In moves furthest.", "The dispersion's lines are in the reciprocal axes of the conventional cell, and run from Γ up to the wave that doubles the primitive cell. A point with * is interpolated, which is least sure for the lowest branches, and can make a real mode imaginary, or an imaginary one real. At ζ = 0 the longitudinal modes have their shift for that direction. On a superlattice under 10 Å across, a low mode with * can be off by half or more, as one was in our test of HfVGe. Only the lowest and the highest modes are listed, and … stands for the rest."]}, "run_times": {"this_property": ["r²SCAN single point, 277 runs: from 18 s (40 atoms, 32 k-points) to 4.4 min (80 atoms, 16 k-points) on 16 vCPUs, summing to 8.0 h.", "r²SCAN DFPT permittivity and Born charges with their ground state (40 atoms, 28 k-points, further k-points of its own for the field's response): 2.8 min on 16 vCPUs (AMD EPYC).", "phonopy, phonon spectrum and thermal properties from given force constants (40 atoms): 6 s on 4 vCPUs (AMD EPYC).", "phonopy, phonon spectrum and thermal properties from given force constants (40 atoms): 1.8 min on 1 vCPU (Intel Xeon).", "phonopy, phonon density of states from given force constants (40 atoms): 12 s on 1 vCPU (Intel Xeon).", "phonopy, phonon dispersion from given force constants (40 atoms): 3 s on 1 vCPU (Intel Xeon).", "Together these used 129 vCPU-hours."]}}